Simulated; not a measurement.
{"formula": "Ca2VN3", "space_group": "C2/c", "property": "electronic permittivity and Born charges", "method": {"name": "HSE06 perturbation theory, with the ions held, on the structure from r²SCAN", "program": "dft", "known_error": "In our tests of HSE06 on 19 crystals without moments, the electronic permittivity was typically 2% from the measured one, and at worst 35% too low."}, "notes": ["The indices and the reflectance, at normal incidence, hold well below the gap and above the vibrations, and the polarisability is by Clausius and Mossotti's relation. A single permittivity is a mean over directions, and the single index and the reflectance follow from the mean electronic permittivity. The principal indices are listed lowest first, and the birefringence is their spread.", "Tensors have x along a and y in the plane of a and b, and a Born tensor is that of the atom at its site's listed position, with a row for each direction of the field. An element's sites are numbered in the structure's order.", "The structure's stability wasn't tested in HSE06.", "The remaining notes are on the crystal's structure and ground state.", "The gap in r²SCAN is typically 20 to 30% too narrow, by our tests."], "values": {"electronic_permittivity": 5.87, "refractive_index": 2.42, "principal_refractive_indices": [2.348, 2.417, 2.499], "birefringence": 0.151, "reflectance_below_the_gap": 0.173, "electronic_polarisability_Å3_per_formula_unit": 12.4, "electronic_permittivity_tensor": [[6.19, 0, -0.14], [0, 5.51, 0], [-0.14, 0, 5.9]], "born_charges_e": [{"site": "Ca1", "mean": 2.24, "tensor": [[2.05, 0.06, -0.13], [-0.01, 2.21, -0.38], [0.15, -0.34, 2.45]]}, {"site": "Ca2", "mean": 2.57, "tensor": [[2.41, -0.07, 0.15], [-0.21, 2.88, 0.15], [-0.05, -0.28, 2.43]]}, {"site": "V", "mean": 3.93, "tensor": [[4.66, 0.5, -0.17], [-0.31, 3.27, -0.27], [-0.31, 0.33, 3.85]]}, {"site": "N1", "mean": -3.33, "tensor": [[-5.82, 0, 2.48], [0, -1.06, 0], [2.37, 0, -3.1]]}, {"site": "N2", "mean": -3.04, "tensor": [[-4.38, 0, -2.3], [0, -2.07, 0], [-1.45, 0, -2.66]]}, {"site": "N3", "mean": -2.75, "tensor": [[-2.02, -0.62, 0.12], [-0.37, -4.18, 0.67], [0.08, 0.81, -2.05]]}, {"site": "N4", "mean": -2.8, "tensor": [[-2.0, 0.07, -0.06], [0.31, -2.61, 1.17], [-0.33, 1.27, -3.8]]}]}, "structure": {"cell": {"a": 5.579, "b": 10.386, "c": 11.581, "beta": 92.18}, "sites": [["Ca", "8f", 0.2287, 0.1127, 0.4229], ["Ca", "8f", 0.2409, 0.2029, 0.8526], ["V", "8f", 0.2338, 0.4999, 0.8378], ["N", "4e", 0, 0.0061, 0.25], ["N", "4e", 0, 0.5879, 0.25], ["N", "8f", 0.1777, 0.3371, 0.371], ["N", "8f", 0.2163, 0.0924, 0.0381]], "relaxed_in": "r²SCAN", "starting_structure": "a measured one from the Crystallography Open Database"}, "ground_state": {"method": "r²SCAN", "program": "dft", "energy_above_hull_meV_per_atom": 0, "magnetic_order": "none"}, "run_times": {"this_property": ["HSE06 single point (24 atoms, 16 k-points): 25 s on 16 vCPUs (AMD EPYC).", "HSE06 DFPT permittivity and Born charges with their ground state (24 atoms, 16 k-points, further k-points of its own for the field's response): 2.0 min on 16 vCPUs (AMD EPYC).", "Together these used 38 vCPU-minutes."]}}